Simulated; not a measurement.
{"property": "segregation of a dopant, solute or vacancy to a planar fault", "host": "Ag", "host_structure": "fcc", "fault": "coherent twin boundary on (1 1 1)", "guest": "Hf on a site of Ag", "series": ["Guests on sites of Ag at the coherent twin boundary on (1 1 1) in fcc Ag"], "definition": "A segregation energy is that of the cell with the guest at a site, less that with it at the reference, 7.1 Å from the fault's middle. A negative one means that the fault binds the guest.", "method": "r²SCAN in VASP 6.6.1, with plane waves and PAW, in a fixed periodic cell of 168 sites, in which the faults lie 17 Å apart and the guest 10.1 Å from its images. The learned potential PET-MAD, which knows no charge, relaxed 12 starts, with the guest or its neighbours pushed off each site. r²SCAN relaxed every atom, from each ideal site, with no shake to break a start's symmetry. It took the PAW files Ag and Hf_sv_GW, and our own optimiser moved the atoms. Any Bader charges are critic2's, on VASP's grid, and any moments are within the PAW spheres. The plane waves had a cutoff of 390 eV, with Gaussian smearing of 0.2 eV, and energies are taken to zero width. It was relaxed on 4×4×1 k-points, and its energy is on 6×6×2. Each final structure was run with and without spin, on the coarser mesh, and the lower state kept. PBEsol and RPBE repeated the main sites as single points on r²SCAN's structures, at 390 and 390 eV. The structures were scaled by 0.987 for PBEsol and 1.026 for RPBE, which brings the pure host to that functional's own volume. There is no spin–orbit coupling, and no vibration or temperature. Neighbours are listed out to 3.54 Å, or to 1.22 times the nearest one's distance if that is more. The clean fault's and the perfect crystal's values are from smaller cells, with their own meshes and cutoffs.", "known_errors": "No segregation energy has been checked directly. The changes that they imply in an intrinsic fault's energy missed their check against four measured alloys of Cu and Ag, with 5 to 10% of solute: all fell, as measured, but the median error was 75% (8 mJ/m²), and the three of Cu fell too far. Wider or longer cells, or denser k-meshes, moved the energies of ten substitutional solutes in nonmagnetic elemental metals by 0.005 eV (5%) on average, and at most by 0.02. Larger cells weren't tried in compounds. A search with three times the starts and no symmetry changed one of 13 cases drawn at random, none of them an interstitial, by over 0.01 eV. That was Ni in TiN, by 0.06, which can leave its site in several directions. A metal's expansion is an estimate, corrected by the finer mesh's stress and a guessed stiffness, and can differ by 0.05 Å from its relaxed structure's. Any checks and tests that are quoted were made in another program, our DFT code, on like cells. On six nonmagnetic solutes in metals, the two programs' segregation energies differed on average by 0.005 eV (6%) in r²SCAN, and 0.006 (9%) in PBEsol and RPBE.", "segregation_energy_on_the_site_nearest_the_fault's_middle_eV": {"r2SCAN": 0.025, "PBEsol": 0.031, "RPBE": 0.017}, "agreement": "The methods agree on the sign. They span 0.014, or 58% of their mean size.", "lowest_site_near_the_fault": {"height_ang": -2.38, "segregation_energy_eV": {"r2SCAN": -0.003, "PBEsol": -0.003, "RPBE": -0.003}}, "sites": [{"height_ang": 0.0, "segregation_energy_eV": {"r2SCAN": 0.025, "PBEsol": 0.031, "RPBE": 0.017}, "r2SCAN": {"without_the_guest": {"stacking": "hexagonal", "neighbours_ang": "6 Ag at 2.904, 6 Ag at 2.909"}, "neighbours_ang": "6 Ag at 2.909, 6 Ag at 2.919", "move_off_the_site_ang": 0.0, "bader_charge_e": 1.6, "segregation_on_the_coarser_mesh_eV": 0.016}}, {"height_ang": -2.38, "segregation_energy_eV": {"r2SCAN": -0.003, "PBEsol": -0.003, "RPBE": -0.003}, "r2SCAN": {"without_the_guest": {"stacking": "cubic", "neighbours_ang": "9 Ag at 2.904, 3 Ag at 2.909"}, "neighbours_ang": "6 Ag at 2.909, 6 Ag at 2.916", "move_off_the_site_ang": 0.0, "bader_charge_e": 1.6, "segregation_on_the_coarser_mesh_eV": 0.0}}, {"height_ang": -4.75, "segregation_energy_eV": {"r2SCAN": 0.002}, "r2SCAN": {"without_the_guest": {"stacking": "cubic", "neighbours_ang": "12 Ag at 2.905"}, "neighbours_ang": "6 Ag at 2.908, 6 Ag at 2.914", "move_off_the_site_ang": 0.0, "bader_charge_e": 1.6, "segregation_on_the_coarser_mesh_eV": 0.005}}, {"height_ang": -7.12, "role": "the reference", "stands_at_eV": 0.0, "r2SCAN": {"without_the_guest": {"stacking": "cubic", "neighbours_ang": "12 Ag at 2.905"}, "neighbours_ang": "6 Ag at 2.908, 6 Ag at 2.916", "move_off_the_site_ang": 0.0, "bader_charge_e": 1.6}}], "clean_fault_r2SCAN": {"energy_mJ_per_m2": 9.3, "expansion_along_the_normal_ang": 0.01, "volume_for_each_site_ang3": 17.33}, "perfect_crystal_r2SCAN": {"space_group": "Fm-3m (225)", "unstrained_cell_to_which_the_indices_refer": {"a_ang": 4.106, "b_ang": 4.106, "c_ang": 4.106, "alpha": 90.0, "beta": 90.0, "gamma": 90.0}, "bulk_modulus_at_fixed_shape_and_sites_GPa": 103}, "structures_r2SCAN": {"about": "The atoms are those nearest the guest, in Å from it, with z along the fault's normal.", "cell_ang": [[8.711, -5.029, 0.0], [0.0, 10.058, 0.0], [0.0, 0.0, 33.229]], "at_a_height_of_0.0_ang": ["Hf 0.000 0.000 0.000", "Ag 1.460 2.516 0.000", "Ag 2.909 0.007 0.000", "Ag -1.448 -2.522 0.000", "Ag 1.448 -2.522 0.000", "Ag -2.909 0.007 0.000", "Ag -1.460 2.516 0.000", "Ag 1.456 0.840 -2.387", "Ag 1.456 0.840 2.387", "Ag 0.000 -1.681 -2.387", "Ag 0.000 -1.681 2.387", "Ag -1.456 0.840 -2.387", "Ag -1.456 0.840 2.387", "Ag -2.896 -1.672 -2.373", "Ag -2.896 -1.672 2.373", "Ag 2.896 -1.672 -2.373", "Ag 2.896 -1.672 2.373", "Ag 0.000 3.344 -2.373", "Ag 0.000 3.344 2.373", "Ag -4.349 -2.511 0.000", "Ag 0.000 5.022 0.000", "Ag 4.349 -2.511 0.000", "Ag 1.450 -4.200 -2.381", "Ag 1.450 -4.200 2.381", "Ag -2.912 3.355 -2.381", "Ag -2.912 3.355 2.381", "Ag -1.452 -0.838 -4.756", "Ag -1.452 -0.838 4.756", "Ag 1.452 -0.838 -4.756", "Ag 1.452 -0.838 4.756"], "at_the_reference": ["Hf 0.000 0.000 0.000", "Ag 1.454 2.518 0.000", "Ag 2.908 0.000 0.000", "Ag -1.454 -2.518 0.000", "Ag 1.454 -2.518 0.000", "Ag -2.908 0.000 0.000", "Ag -1.454 2.518 0.000", "Ag 1.456 0.841 -2.382", "Ag 0.000 -1.681 -2.382", "Ag -1.456 0.841 -2.382", "Ag -1.456 -0.841 2.382", "Ag 1.456 -0.841 2.382", "Ag 0.000 1.681 2.382", "Ag 2.900 1.674 2.377", "Ag -2.900 -1.674 -2.376", "Ag 0.000 -3.349 2.377", "Ag 2.900 -1.674 -2.376", "Ag -2.900 1.674 2.377", "Ag 0.000 3.349 -2.376", "Ag 4.355 2.515 0.000", "Ag 0.000 -5.029 0.000", "Ag -4.355 2.515 0.000", "Ag 2.910 -3.355 2.379", "Ag 1.451 -4.198 -2.379", "Ag -1.451 4.198 2.379", "Ag -2.910 3.355 -2.379", "Ag 1.451 0.838 4.755", "Ag -1.451 -0.838 -4.756", "Ag 0.000 -1.676 4.755", "Ag 1.451 -0.838 -4.756"]}, "run_times": ["r²SCAN relaxation of the perfect crystal, in VASP (1 atoms): 360 s on 16 vCPUs (AMD EPYC).", "r²SCAN relaxation of a fault, with single points of it and of the perfect crystal, in VASP (14 atoms): 1,988 s on 32 vCPUs (AMD EPYC).", "a search of a guest's sites and forms on the learned potential PET-MAD (168 atoms): 50 s on 16 vCPUs (AMD EPYC).", "r²SCAN runs of the wide cell without a guest, in VASP, 2 runs (168 atoms): 4,047 to 20,328 s each on 32 vCPUs (AMD EPYC, Intel Xeon).", "r²SCAN relaxation and single point of a guest at one site, in VASP, 4 runs (168 atoms): 12,086 to 18,355 s each on 32 vCPUs (AMD EPYC, Intel Xeon).", "PBEsol search for the perfect crystal's volume, in VASP (1 atoms): 79 s on 16 vCPUs (AMD EPYC).", "PBEsol single points on r²SCAN's structures, in VASP, 3 runs (168 atoms): 8,106 to 9,852 s each on 32 vCPUs (AMD EPYC, Intel Xeon).", "RPBE search for the perfect crystal's volume, in VASP (1 atoms): 108 s on 16 vCPUs (AMD EPYC).", "RPBE single points on r²SCAN's structures, in VASP, 3 runs (168 atoms): 9,658 to 10,546 s each on 32 vCPUs (AMD EPYC)."]}